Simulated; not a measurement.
{"formula": "Zr5Al3", "space_group": "P6_3/mcm", "property": "surface energy and work function", "of": {"face": "(1 0 -1 1)", "termination": "Zr, with Al at 0.68 Å beneath it as cut"}, "method": {"name": "r²SCAN on a slab", "program": "dft", "known_error": "In our r²SCAN tests on four faces of Fe and Ni, work functions were 0.25 to 1.0 eV too low, and Fe's mean surface energy matched measurement; other magnets' are untested."}, "notes": ["The slab was started in the crystal's magnetic order, and no other was tried at the face.", "The surface stress is rough: in our test on one face of a metal, it went from 0.8 to 1.9 N/m with the mesh and the thickness.", "The cut isn't flat, but goes round some atoms.", "The cut breaks 23.8 Zr–Zr (2.78 to 3.52 Å), 21.1 Zr–Al (2.85 to 3.06 Å) and 4.0 Al–Al (3.30 Å) bonds per nm², for the two new faces together.", "The slab is bare and stoichiometric. A learned potential (PET-OMat) chose its cut and starting positions, from which r²SCAN relaxed it, with its middle held. A reconstruction may have been missed, and no other thickness was tried.", "The remaining notes are on the crystal's structure and ground state.", "A real form can lie above another if it is made at high pressure or temperature. DFT can also misrank two forms, as r²SCAN puts rutile above anatase, and hcp Co above bcc."], "caution": "The crystal's structure or ground state is in some doubt; see the notes after the results.", "values": {"surface_energy_J_per_m2": 1.8, "work_function_eV": 3.52, "tensile_surface_stress_averaged_over_directions_N_per_m": 1.3, "outer_atoms_move_out_from_slab_middle_A": {"Zr": -0.43}}, "measured": ["Measured on Zr5Al3 (phase not stated): work function 3 eV (1550 K, approximate)."], "structure": {"cell": {"a": 8.322, "c": 5.56}, "sites": [["Zr", "4d", "1/3", "2/3", 0], ["Zr", "6g", 0.2395, 0, 0.25], ["Al", "6g", 0.6071, 0, 0.25]], "relaxed_in": "r²SCAN", "starting_structure": "a calculated one from the Materials Project", "slab": {"atoms": 96, "thickness_A": 13.2, "surface_cell": {"a": 8.32, "b": 18.21, "gamma": 90.0}}}, "ground_state": {"method": "r²SCAN", "program": "dft", "energy_above_hull_meV_per_atom": 61, "magnetic_order": "antiferromagnetic", "kind_of_order_is_decided_in_this_method": false}, "notes_on_the_results": {"notes": ["The remaining notes are on the crystal's structure and ground state.", "Another structure of this formula, one from the Materials Project in space group I4/mcm, lies 38 meV per atom below the crystal.", "The magnetic order is undecided, since the lowest states are too close to rank with confidence. Only some starts reach its moments, and DFT often gives such a metal moments that the real one lacks, so this one's may not be real."]}, "run_times": {"this_property": ["The learned potential PET-OMat, first guess at the structure, which DFT may not use (32 atoms): 8 s on 4 vCPUs (AMD EPYC).", "The learned potential PET-OMat, screening and relaxations of candidate slabs, 5 runs: from 73 s (at most 96 atoms, 1 face) to 5.7 min (at most 162 atoms, 6 faces) on 16 vCPUs (AMD EPYC), summing to 15 min.", "r²SCAN relaxation in a fixed cell, 4 runs (spin-polarised, cell with vacuum): from 87 s (32 atoms, 25 k-points, 6 steps) to 32 min (96 atoms, 10 k-points, 8 steps) on 16 vCPUs, summing to 53 min.", "r²SCAN single point, 8 runs (spin-polarised): from 61 s (32 atoms, 49 k-points, cell with vacuum) to 19 min (96 atoms, 21 k-points, cell with vacuum) on 16 vCPUs, summing to 54 min.", "Together these used 32 vCPU-hours.", "These runs were for 4 cuts of its faces together."]}}